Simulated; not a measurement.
{"formula": "HgIn2Te4", "space_group": "I-42m", "property": "the elastic constants, and the bulk, shear and Young's moduli", "method": {"name": "small strains, starting from the crystal as relaxed in optB86b-vdW", "program": "VASP 6.6.1", "run_in": "optB86b-vdW", "as_run": ["VASP strained the relaxed crystal, in optB86b-vdW."], "in_general": "The cell is strained slightly along each independent direction, its atoms are relaxed, and the elastic constants are read from the stresses, in the ground state's own method and magnetic order. The moduli are Hill's means for a dense polycrystal at 0 K. They say how a perfect crystal gives at first, and nothing of when it yields or breaks. Our DFT code, VASP or ABINIT gives the forces and stresses, and our own scripts fit the constants to them. Outside our DFT code they also relax the atoms, and they correct VASP's stress for its cutoff.", "caveats": ["Two orderings of Hg and In have been reported. This is the one in I-42m, and the one in I-4 is calculated apart."]}, "notes": ["VASP strained the relaxed crystal, in optB86b-vdW."], "values": {"bulk_modulus_in_GPa": 28, "shear_modulus_in_GPa": 14, "Young's_modulus_in_GPa": 35}, "structure": {"cell": {"a": 6.236, "c": 12.661}, "sites": [["Hg", "2a", 0, 0, 0], ["In", "4d", 0, 0.5, 0.25], ["Te", "8i", 0.2837, 0.2837, 0.111]], "relaxed_in": "optB86b-vdW", "starting_structure": "a guess, made by ordering Hg and In as in a defect stannite, in the cell of an entry of the Crystallography Open Database"}, "notes_on_the_results": {"notes": ["Elastic constants in GPa (atoms relaxed under strains of about 1%, x along a and y in the plane of a and b): C₁₁ = 40.2, C₁₂ = 26.5, C₁₃ = 21.0, C₃₃ = 37.6, C₄₄ = 17.8, C₆₆ = 23.6.", "A polycrystal, by Hill's mean: bulk modulus 28.2 GPa, shear modulus 13.7 GPa, Young's modulus 35.4 GPa, Poisson's ratio 0.29."]}, "run_times": {"this_calculation": ["The learned potential PET-OMat, finite-difference Hessian to precondition DFT's relaxation, 4 runs (7 atoms): 10 to 11 s each on 4 vCPUs (AMD EPYC), summing to 41 s.", "VASP, optB86b-vdW relaxation in a fixed cell for the elastic constants, 4 runs (7 atoms, 11×11×11 k-mesh): from 8.2 min to 33 min (both of those: 3 steps) on 16 vCPUs (AMD EPYC), summing to 79 min.", "Together these used 21 vCPU-hours."]}}